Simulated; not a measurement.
{"title": "The residual resistivity of TiSi2 (C54) with Ta on sites of Ti, 6.2 for each 100 of all its sites, which is 19% of its Ti sites", "composition, at.%": {"Ti": 27.1, "Si": 66.7, "Ta": 6.2}, "the perfect crystal": "TiSi2 (C54), Fddd (70)", "series": ["The residual resistivity of TiSi2 (C54) with Ta on sites of Ti", "The residual resistivity of TiSi2 (C54) with defects, about 6 for each 100 of all the crystal's sites", "The residual resistivity of silicides with Ta on sites of the other element, about 6 for each 100 of all the crystal's sites"], "method": "The Kubo–Greenwood formula, summed by our own script on the levels and velocities of plane-wave PAW DFT in VASP 6.6.1, in r²SCAN, PBEsol and LDA, all on structures that PBEsol relaxed at 400 eV on 2×2×2 k-points. Each method has one self-consistent run on each cell, on 8 other inequivalent k-points, at 400 eV, with a Gaussian smearing of 0.1 eV and the PBE PAW datasets Si, Ti_pv and Ta. The runs have no spin, and no moments were tried. A periodic cell conducts perfectly by itself, so each one's conductivity, as a mean over directions, was summed with an added scattering rate η of 0.1 to 0.5 eV (a Lorentzian's half width), and fitted to 1/(ρ + aη) + cη. The result is the cells' mean ρ, and the extrapolation is our own. The atoms are at rest, so it leaves out phonons, as well as grain boundaries, surfaces, spin–orbit coupling and localisation beyond the cell.", "structures found by": "Three supercells of different shapes each had 70 Ti and 140 Si sites. In each, 13 random Ti atoms were replaced by Ta. Each cell was shaken and relaxed on the learned potential PET-MAD, and PBEsol then relaxed its atoms and its cell. The disorder is frozen in, and wasn't annealed. We didn't calculate whether the crystal would hold so much, or would hold it in this form, so a real film may instead have other defects, clusters or a second phase.", "our tests": "We compared about 680 of our results with about 3 defects for each 100 sites, in PBEsol, with the dilute limit by another method and program, which they needn't match exactly. In hosts with ample carriers, about 530 defects with no spin gave a median of 0.99 times that limit, with four fifths between 0.78 and 1.22 times, and all between 0.3 and 2.5. Another 70 weak scatterers, whose limit is under 5 µΩ·cm, gave 0.8 to 2.3 times, and 34 that were run with spin 0.2 to 1.9. In semimetals and other hosts with few carriers, 46 gave 0.1 to 3.3 times. That leaves out the cases that we call unresolved and ten whose guests lay in another place, and no larger amount was compared. The functionals share these errors, so their spread is no bound on them.", "lab check": "This method narrowly passed its lab check on crystals. r²SCAN (or PBEsol, for three with moments) was off by a factor of 1.32 on average, where our limit for passing is 1.35, against the measured residual resistivities of 21 crystals with 2 to 26% of vacancies or solutes. It gave 0.6 to 1.3 times the measured value, but 3.5 times for one nitride whose perfect crystal is unstable. It put in the right order all ten pairs that differ only in amount, and whose measured values differ by over 20%. None had interstitials or exchanged atoms, and none was of NiAl, TiN, Ru, Mo, Rh or Ir.", "doubts": ["The perfect crystal should give zero, but gives 1.1 µΩ·cm in r²SCAN, 1.4 µΩ·cm in PBEsol and 1.4 µΩ·cm in LDA, as the fit can take low transitions between a crystal's own bands for scattering. This value may be too high by about as much.", "Some of these results are doubtful; see the notes after them."], "the methods' range, as % of their mean": 3, "each element's rough share of the states at the Fermi level within the atoms' spheres, in r²SCAN, %": {"Ti": 70, "Si": 18, "Ta": 12}, "the first cell": {"vectors, Å": [[-4.77, -12.274, 4.26], [4.774, 4.091, 12.785], [-11.925, 8.182, 4.258]], "atoms, Å": [["Si", -15.5, -3.38, 10.65], ["Si", -3.6, -8.92, 6.37], ["Si", -14.31, -2.78, 12.78], ["Si", -2.36, -5.41, 8.52], ["Si", -3.55, -3.36, 6.37], ["Si", -3.57, -0.72, 6.39], ["Si", -2.36, -2.74, 8.52], ["Si", -2.38, 2.78, 8.54], ["Si", -1.17, 0.7, 6.39], ["Si", -1.19, 3.37, 6.37], ["Si", 0.0, 1.31, 8.52], ["Si", -4.8, -5.41, 12.79], ["Si", -3.58, -7.42, 10.65], ["Si", -3.58, -4.85, 10.65], ["Si", -2.38, -6.85, 12.79], ["Si", -2.39, -1.31, 12.78], ["Si", -1.16, -3.35, 10.63], ["Si", -1.19, -0.71, 10.65], ["Si", 0.0, -2.73, 12.79], ["Si", -0.02, 2.78, 12.77], ["Si", 1.2, 0.71, 10.65], ["Si", 1.22, 3.35, 10.68], ["Si", 2.42, 1.31, 12.76], ["Si", -2.39, -5.43, 17.05], ["Si", -1.21, -7.45, 14.94], ["Si", -1.17, -4.83, 14.94], ["Si", -4.77, -10.95, 4.26], ["Si", -4.77, -5.42, 4.26], ["Si", 1.17, -3.37, 14.93], ["Si", 1.2, -0.73, 14.91], ["Si", -2.4, -6.84, 4.26], ["Si", -2.36, -1.31, 4.28], ["Si", -1.17, -3.39, 2.13], ["Si", -1.17, -0.7, 2.13], ["Si", -11.92, 5.44, 8.52], ["Si", -4.78, -9.54, 8.52], ["Si", -5.96, 0.73, 6.36], ["Si", -5.98, 3.39, 6.39], ["Si", -4.77, 1.32, 8.54], ["Si", -9.55, -5.42, 12.78], ["Si", -3.58, 4.81, 6.39], ["Si", -8.33, -4.82, 10.67], ["Si", -2.41, 5.43, 8.52], ["Si", -7.16, -1.33, 12.79], ["Si", -5.98, -3.36, 10.67], ["Si", -5.94, -0.74, 10.68], ["Si", -4.78, -2.74, 12.79], ["Si", -4.79, 2.78, 12.76], ["Si", -3.57, 0.71, 10.65], ["Si", -3.57, 3.38, 10.66], ["Si", -2.36, 1.32, 12.76], ["Si", -2.39, 6.85, 12.79], ["Si", -1.22, 4.84, 10.68], ["Si", -5.97, -4.79, 14.92], ["Si", 0.01, 5.43, 12.78], ["Si", -4.77, -1.34, 17.05], ["Si", -3.6, -3.36, 14.94], ["Si", -3.58, -0.73, 14.92], ["Si", -2.38, -2.76, 17.05], ["Si", -7.13, -1.31, 4.28], ["Si", -1.19, 0.69, 14.91], ["Si", -1.19, 3.4, 14.91], ["Si", -4.79, -2.79, 4.28], ["Si", -4.79, 2.77, 4.24], ["Si", -3.58, 0.73, 2.13], ["Si", -8.35, -8.88, 6.39], ["Si", -2.36, 1.3, 4.24], ["Si", -7.16, -5.45, 8.52], ["Si", -5.97, -7.48, 6.38], ["Si", -5.99, -4.84, 6.36], ["Si", -4.79, -6.87, 8.51], ["Si", -4.74, -1.32, 8.52], ["Si", -8.35, 4.81, 6.39], ["Si", -13.11, -4.8, 10.65], ["Si", -7.13, 5.41, 8.5], ["Si", -11.9, -1.34, 12.78], ["Si", -10.75, -3.36, 10.67], ["Si", -10.71, -0.73, 10.67], ["Si", -9.53, -2.77, 12.79], ["Si", -9.53, 2.76, 12.78], ["Si", -8.37, 0.73, 10.67], ["Si", -8.35, 3.37, 10.65], ["Si", -7.15, 1.34, 12.79], ["Si", -7.12, 6.86, 12.8], ["Si", -5.94, 4.8, 10.65], ["Si", -5.94, 7.48, 10.65], ["Si", -4.77, 5.43, 12.78], ["Si", -9.52, -1.36, 17.04], ["Si", -8.34, -3.38, 14.91], ["Si", -8.35, -0.71, 14.91], ["Si", -7.15, -2.76, 17.04], ["Si", -7.12, 2.75, 17.04], ["Si", -5.98, 0.7, 14.91], ["Si", -5.98, 3.39, 14.91], ["Si", -4.79, 1.3, 17.06], ["Si", -9.53, 2.76, 4.26], ["Si", -3.58, 4.82, 14.91], ["Si", -3.57, 7.49, 14.91], ["Si", -7.16, 1.34, 4.26], ["Si", -11.95, -5.45, 8.52], ["Si", -10.74, -7.47, 6.39], ["Si", -10.76, -4.83, 6.37], ["Si", -9.55, -6.87, 8.52], ["Si", -9.54, -1.33, 8.52], ["Si", -8.32, -3.36, 6.37], ["Si", -8.38, -0.74, 6.37], ["Si", -7.15, -2.76, 8.52], ["Si", -7.15, 2.77, 8.52], ["Si", -13.12, 0.77, 10.65], ["Si", -1.19, -4.79, 6.38], ["Si", -11.9, 1.34, 12.78], ["Si", 0.01, -1.34, 8.53], ["Si", -10.75, 4.79, 10.65], ["Si", -10.74, 7.47, 10.65], ["Si", -9.57, 5.4, 12.8], ["Si", 2.38, 2.73, 8.53], ["Si", -8.34, 8.9, 10.65], ["Si", -13.11, -0.76, 14.91], ["Si", -7.14, 9.49, 12.79], ["Si", 0.01, -5.42, 12.78], ["Si", -10.7, 0.73, 14.89], ["Si", -10.75, 3.36, 14.89], ["Si", -9.51, 1.32, 17.04], ["Si", -9.53, 6.86, 17.04], ["Si", -8.32, 4.84, 14.89], ["Si", -8.34, 7.47, 14.91], ["Si", -7.13, 5.43, 17.04], ["Si", -7.15, 10.93, 17.04], ["Si", -5.95, 8.89, 14.92], ["Si", -10.7, -0.74, 19.19], ["Si", -9.54, 5.42, 4.26], ["Si", -14.33, -1.34, 8.52], ["Si", -8.34, 0.69, 19.17], ["Si", -13.12, -0.77, 6.39], ["Si", -11.95, -2.78, 8.52], ["Si", -11.92, 2.78, 8.51], ["Si", -10.71, 0.74, 6.36], ["Si", -10.72, 3.38, 6.38], ["Si", -9.54, 1.36, 8.52], ["Si", -9.56, 6.86, 8.5], ["Ti", -1.19, -6.14, 10.66], ["Ti", -1.18, 2.05, 10.65], ["Ti", -2.38, 0.0, 8.52], ["Ti", -3.58, -6.13, 14.91], ["Ti", -1.2, -2.05, 14.91], ["Ti", 0.01, 0.0, 12.79], ["Ti", -5.96, -10.22, 6.38], ["Ti", 2.38, 4.08, 12.8], ["Ti", -3.58, -6.13, 6.4], ["Ti", -4.78, -8.18, 4.26], ["Ti", -1.19, -2.04, 6.4], ["Ti", -2.38, -4.09, 4.25], ["Ti", 1.2, 2.05, 6.39], ["Ti", 0.01, 0.0, 4.26], ["Ti", -3.57, 6.15, 10.65], ["Ti", -4.77, 4.08, 8.52], ["Ti", -5.96, -2.04, 14.91], ["Ti", -7.16, -4.1, 12.79], ["Ti", -4.76, 0.01, 12.79], ["Ti", -1.19, 6.14, 14.91], ["Ti", -2.39, 4.09, 12.79], ["Ti", -8.35, -6.14, 6.39], ["Ti", -4.77, -4.1, 17.05], ["Ti", -5.96, -2.04, 6.4], ["Ti", -7.16, -4.09, 4.25], ["Ti", -4.76, 0.0, 4.25], ["Ti", -5.96, -6.14, 10.65], ["Ti", -7.16, -8.19, 8.52], ["Ti", -3.57, -2.06, 10.66], ["Ti", -10.73, -2.04, 14.91], ["Ti", -11.93, -4.1, 12.79], ["Ti", -8.35, 2.05, 14.92], ["Ti", -9.53, 0.0, 12.79], ["Ti", -5.95, 6.14, 14.92], ["Ti", -7.16, 4.1, 12.77], ["Ti", -8.34, -2.05, 19.18], ["Ti", -4.77, 8.18, 12.78], ["Ti", -10.74, -2.05, 6.4], ["Ti", -7.16, 0.0, 17.04], ["Ti", -8.34, 2.04, 6.39], ["Ti", -4.76, 4.09, 17.03], ["Ti", -5.95, 6.15, 6.39], ["Ti", -7.16, 4.09, 4.26], ["Ti", -8.35, -2.04, 10.65], ["Ti", -5.97, 2.04, 10.65], ["Ti", 1.2, -2.04, 10.66], ["Ti", 0.0, -4.09, 8.52], ["Ti", -8.34, 10.23, 14.91], ["Ti", -9.53, 8.18, 12.78], ["Ti", -10.73, 2.04, 19.17], ["Ti", -13.12, 2.04, 6.39], ["Ti", -10.73, 6.14, 6.38], ["Ti", -7.15, 8.18, 17.04], ["Ti", -13.12, -2.03, 10.65], ["Ti", -14.31, -4.1, 8.53], ["Ti", -10.73, 2.05, 10.65], ["Ti", -9.53, 4.09, 8.52], ["Ta", -2.39, -8.19, 8.51], ["Ta", 0.0, 4.09, 8.53], ["Ta", -2.38, -4.09, 12.79], ["Ta", -3.57, -2.05, 2.13], ["Ta", -3.58, 2.05, 14.92], ["Ta", -3.57, 2.05, 6.39], ["Ta", -4.77, -4.09, 8.51], ["Ta", -9.54, -4.09, 8.52], ["Ta", -7.15, 0.0, 8.52], ["Ta", -11.92, 0.0, 17.05], ["Ta", -9.54, 4.09, 17.04], ["Ta", -11.92, 0.0, 8.52], ["Ta", -8.34, 6.14, 10.65]]}, "notes_on_the_results": {"doubts": ["In r²SCAN, PBEsol and LDA a higher range of η moves the value by over 20%."]}, "run_times": ["relaxations with the learned potential PET-MAD, and not DFT, 4 runs (210 atoms): 32 to 38 s each on 4 vCPUs (AMD EPYC, Intel Xeon).", "PBEsol relaxation, in VASP, 4 runs (210 atoms): 601 to 1,290 s each on 32 vCPUs (AMD EPYC, Intel Xeon).", "r²SCAN single point with optical matrix elements, in VASP, 6 runs (210 atoms): 2,402 to 4,196 s each on 32 vCPUs (AMD EPYC, Intel Xeon).", "PBEsol single point with optical matrix elements, in VASP, 6 runs (210 atoms): 1,251 to 2,548 s each on 32 vCPUs (AMD EPYC, Intel Xeon).", "LDA single point with optical matrix elements, in VASP, 6 runs (210 atoms): 875 to 1,930 s each on 32 vCPUs (AMD EPYC, Intel Xeon)."]}